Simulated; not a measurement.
{"formula": "Sc6RuRh", "space_group": "I4/mmm", "property": "optical response and colour of a metal", "method": {"name": "r²SCAN", "program": "dft", "known_error": "In our tests on 21 metals, its reflectance near 633 nm missed the measured one by 4 percentage points in the median, but by 19 to 28 in copper, TiN and AuAl₂, and in an earlier test by 38 in VN."}, "notes": ["The spectrum is that of independent particles, without local fields or spin–orbit coupling. The free electrons' damping isn't calculated, but taken as 0.1 eV. The transitions between bands are smeared by 0.1 eV, and their lifetimes, which would smooth peaks and dips, are left out.", "A reflectance is a flat surface's at normal incidence, and the colour is that of its mirror reflection in daylight. They and ε are means over polarisations. The film is free-standing and has that mean ε, and the sunlight is AM1.5G. The sphere is far smaller than the wavelength, and a value for a range is a mean over photon energy.", "These are the figures of the magnetic order that is given, and can change much with that order. The plasma energy and colour can be far off if the moments are false.", "The lowest plasmon is taken as the first energy at which ε₁ rises through zero with an ε₂ under 2, or under 5 if that zero is sharp. The strongest peak of energy loss can lie far higher. Over 8 eV ε₁ often grazes zero, so the plasmon can be many eV wide, and another zero could have counted. Its energy hasn't been tested against measurement.", "The remaining notes are on the crystal's structure and ground state.", "r²SCAN can give a metal moments that are too large, or that the real one lacks, and can choose the wrong order."], "values": {"unscreened_plasma_energy_of_free_electrons_eV": 2.19, "least_unscreened_plasma_energy_over_polarisations_eV": 2.13, "polarisation_of_plasmon_and_onset": "none, as they are those of the mean ε", "lowest_plasmon_eV": 12.7, "interband_onset_eV": null, "reflectance_percent": {"450 nm": 42, "550 nm": 43, "633 nm": 43, "650 nm": 44}, "permittivity_at_633_nm": {"ε1": 2.3, "ε2": 13}, "interband_ε2": {"0.5 eV": 70, "0.75 eV": 57, "1 eV": 34, "1.25 eV": 22, "1.5 eV": 16, "2 eV": 13, "3 eV": 12, "5 eV": 7.9}, "colour_CIELAB": {"L*": 72, "a*": 0, "b*": 1, "C*": 1}, "sunlight_absorbed_by_an_opaque_piece_percent": 47, "daylight_through_a_10_nm_film_percent": 33, "width_of_hyperbolic_range_eV": 0.0, "absorption_of_a_small_sphere_in_water_um2_per_um3": {"400 to 700 nm": 18, "700 to 1350 nm": 7.5}, "mean_interband_ε2_from_800_to_2500_nm": 38}, "structure": {"cell": {"a": 4.596, "c": 15.839}, "sites": [["Sc", "4e", 0, 0, 0.2476], ["Sc", "8g", 0, 0.5, 0.0976], ["Ru", "2a", 0, 0, 0], ["Rh", "2b", 0, 0, 0.5]], "relaxed_in": "r²SCAN", "starting_structure": "a calculated one from the Alexandria database"}, "ground_state": {"method": "r²SCAN", "program": "dft", "energy_above_hull_meV_per_atom": 55, "magnetic_order": "ferromagnetic"}, "notes_on_the_results": {"notes": ["The free electrons' plasma energy is 2.19 eV (2.2 across c and 2.1 along c). The mean ε₁ first rises through zero at 0.32 eV, but with an ε₂ of 91 that is too damped to count as a plasmon. The lowest zero that is sharp, or has little loss, is the plasmon at 12.70 eV.", "Up to 8 eV, the mean ε₂ of the transitions between bands has a local peak of 15 at 4.2 eV. It is already over 1 at 0.3 eV, the lowest energy that is looked at, so no onset is given. A clear window, in which it stays under 1 just above the plasmon, is looked for only where the plasmon lies under 5 eV.", "At 633 nm, depending on the polarisation, it reflects 44% across c and 42% along c, a contrast of 3 points by the unrounded values.", "The absorption of a small sphere of it in water has no strong, clear peak between 0.5 and 5 eV, but rises to 68 μm² per μm³ by 5 eV. The sphere's plasmon needs ε₁ near −3.5 and a small ε₂.", "From 1.61 eV to 1.91 eV, ε₁ is negative for one polarisation and positive for another, and that is the widest of several such stretches. But to count as hyperbolic it has to be larger in size than ε₂ in both, and no such range is 0.05 eV wide. Within that stretch it comes nearest at 1.83 eV, where ε is 2.6 + 14i across c and −2.3 + 11i along c."]}, "run_times": {"this_property": ["r²SCAN single point with independent-particle optics (8 atoms, 576 k-points, 141 bands, k·p interpolation between the k-points, spin-polarised): 2.0 min on 4 vCPUs (Intel Xeon)."]}}